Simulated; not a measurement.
{"material": "amorphous Si₇₇Ti₁₂P₁₁ oxide", "family": "silicate glasses and oxynitrides", "design": {"base": "Si", "second": "Ti", "second_percent": 12, "third": "P", "third_percent": 11, "fourth": null, "fourth_percent": 0, "nitrogen": 0}, "nominal_atomic_percent": {"O": 67.27, "P": 3.6, "Si": 25.2, "Ti": 3.93}, "method": "One cell of this glass, which learned potentials quenched from the melt and DFT then relaxed. One cell's values scatter about the glass's. Springs kept the hot anions from pairing. So fast a quench leaves more disorder than a real glass has, and the composition may really crystallise or unmix. VASP then calculated the cells in r²SCAN+rVV10 at one k-point, without spin. A cell counts as relaxed if no force is over 0.15 eV/Å. A learned potential proposes how the ions follow a strain or a field, and directions in which it slides are pinned. That can leave one cell's modulus a fifth too high. The moduli are Voigt's averages, an upper bound. Neighbours are counted within 1.32 times the cation's usual distance to its three nearest anions, and their means are over the cations. The mean bond length averages each kind of bond's median. The formation energy is from the elements' crystals and molecules, whose runs had their own cutoff and k-meshes, with no correction. The electrons' responses are plain r²SCAN's. The spectrum is of independent electrons on a finer mesh, with the empty bands raised by HSE06's shift. Tauc's line is fitted where α is 30,000 to 100,000 per cm, and no gap is given where it ends well below the cells' lowest transitions. The index is at 633 nm, from ε∞ in a finite field, with that spectrum's dispersion.", "check_against_measurements": {"summary": "Against measurements on dense films and bulk glasses of oxides and oxynitrides, this method's mean error, and its root-mean-square error in a change, were: density 1% low and 5% (45 cases); Young's modulus 18% low and 21% (29 cases); index 1% high and 3% (34 cases); dielectric constant κ 3% low and 37% (76 cases); Tauc gap 13% low and 23% (31 cases, and 1 with no value). Over amorphous materials of all sorts, they were 1% high and 2% for 50 bond lengths, and 1% high and 13% for 53 coordination numbers. No formation energy or thermal conductivity was compared.", "properties": {"density": {"bar": "met", "least_change_taken_as_resolved": "12%"}, "Young's modulus": {"bar": "missed, with an error in a change of 21% (23% among films), against a bar of 11% and 64% for predicting no change", "least_change_taken_as_resolved": "26%"}, "refractive index": {"bar": "missed, with an error in a change of 4.1% among films, against a bar of 3.5% and 19% for predicting no change", "least_change_taken_as_resolved": "7%"}, "dielectric constant κ": {"bar": "missed, with an error in a change of 37% (45% among films), against a bar of 15% and 90% for predicting no change", "least_change_taken_as_resolved": "57%"}, "Tauc gap": {"bar": "missed, with an error in a change of 23%, against a bar of 9% and 39% for predicting no change", "least_change_taken_as_resolved": "26%"}, "mean bond length": {"bar": "missed, with an error in a change of 2.7% among films, against a bar of 2% and 22% for predicting no change", "least_change_taken_as_resolved": "4%"}, "mean coordination number": {"bar": "missed, with an error in a change of 13% (15% among films), against a bar of 10% and 69% for predicting no change", "least_change_taken_as_resolved": "17%"}}}, "atoms_in_the_cell": {"O": 68, "P": 4, "Si": 26, "Ti": 3}, "density_g_per_cm3": 2.231, "youngs_modulus_gpa": 56.048, "mean_coordination": 4.061, "mean_bond_length_angstrom": 1.635, "formation_energy_ev_per_atom": -2.896, "static_dielectric_constant": 4.115, "refractive_index": 1.502, "tauc_gap_ev": 4.808, "bulk_modulus_gpa": 27.222, "shear_modulus_gpa": 24.224, "electronic_dielectric_constant": 2.223, "hse06_gap_between_levels_at_gamma_ev": 4.365, "failures": [], "structure_from_the_learned_potential": {"cubic_cell_side_angstrom": 11.583, "positions_angstrom": {"O": [[9.555, 9.402, 3.003], [2.666, 6.338, 0.553], [7.891, 2.721, 8.132], [3.551, 1.5, 1.698], [7.023, 10.047, 0.92], [0.885, 1.463, 8.006], [1.305, 10.824, 1.615], [1.216, 1.872, 0.806], [5.017, 5.394, 1.258], [2.585, 8.881, 2.651], [9.959, 2.658, 3.929], [2.742, 4.015, 1.837], [4.874, 11.103, 6.656], [2.525, 7.929, 5.01], [5.086, 3.626, 5.561], [2.515, 10.081, 6.688], [4.238, 5.636, 7.064], [0.558, 6.753, 10.733], [9.394, 6.961, 2.352], [6.84, 5.002, 7.067], [2.537, 5.384, 9.845], [0.66, 3.569, 10.349], [9.798, 4.303, 11.079], [9.974, 8.698, 8.342], [10.211, 1.749, 10.458], [7.631, 5.232, 0.473], [3.114, 3.076, 11.079], [0.046, 1.336, 5.617], [8.186, 0.575, 0.128], [5.013, 8.946, 11.063], [9.761, 10.645, 10.202], [3.268, 6.31, 3.053], [2.977, 7.646, 7.451], [9.276, 5.256, 4.254], [0.121, 8.362, 1.909], [3.14, 0.613, 8.343], [6.34, 1.26, 5.411], [7.465, 8.874, 10.194], [5.422, 3.605, 8.351], [7.027, 5.822, 2.882], [7.82, 7.522, 4.542], [0.539, 8.308, 6.795], [2.609, 3.106, 8.528], [2.744, 7.882, 10.228], [11.407, 10.742, 7.295], [7.59, 4.855, 9.627], [6.617, 10.133, 5.087], [9.869, 1.243, 7.512], [5.677, 0.549, 0.565], [5.377, 7.807, 6.507], [5.473, 2.564, 3.224], [9.552, 3.63, 6.274], [4.69, 11.486, 3.901], [4.907, 8.186, 3.807], [0.306, 1.181, 3.061], [3.984, 9.832, 8.845], [9.871, 0.002, 4.326], [9.994, 9.294, 5.667], [6.576, 7.536, 0.904], [9.161, 6.814, 10.333], [7.526, 3.415, 4.595], [10.352, 3.605, 8.639], [9.619, 8.771, 0.396], [10.649, 0.263, 0.901], [0.374, 9.911, 3.956], [2.767, 1.996, 6.266], [7.093, 0.416, 2.466], [4.905, 7.34, 8.889]], "P": [[7.046, 0.022, 0.999], [2.001, 6.588, 10.747], [2.375, 1.825, 7.658], [4.412, 7.111, 7.441]], "Si": [[10.661, 3.281, 10.19], [6.115, 2.699, 4.69], [3.454, 5.455, 1.691], [0.482, 0.642, 1.563], [5.316, 4.406, 6.919], [9.081, 3.737, 4.748], [2.653, 2.61, 0.99], [10.812, 1.32, 4.226], [8.419, 6.391, 3.505], [7.027, 4.038, 8.42], [3.326, 7.827, 3.607], [10.068, 8.356, 1.853], [2.193, 3.767, 9.958], [11.328, 0.734, 7.075], [8.621, 5.385, 10.777], [6.533, 5.979, 1.352], [1.094, 9.504, 2.527], [6.573, 8.818, 11.524], [4.152, 8.554, 9.792], [2.055, 8.558, 6.407], [3.63, 10.818, 7.612], [10.33, 10.035, 4.262], [5.604, 11.419, 5.241], [10.795, 9.243, 7.095], [9.751, 0.341, 11.136], [9.423, 2.783, 7.625]], "Ti": [[9.311, 8.703, 10.141], [6.306, 8.389, 4.923], [5.102, 0.983, 2.448]]}}, "structure_relaxed_by_dft": {"cubic_cell_side_angstrom": 11.579, "positions_angstrom": {"O": [[9.549, 9.407, 2.986], [2.648, 6.32, 0.552], [7.875, 2.713, 8.115], [3.548, 1.484, 1.69], [7.017, 10.045, 0.929], [0.883, 1.457, 8.004], [1.308, 10.816, 1.605], [1.22, 1.868, 0.798], [5.009, 5.397, 1.249], [2.588, 8.879, 2.646], [9.967, 2.662, 3.925], [2.746, 4.007, 1.843], [4.871, 11.107, 6.661], [2.547, 7.936, 5.014], [5.084, 3.634, 5.546], [2.509, 10.082, 6.694], [4.242, 5.649, 7.048], [0.549, 6.764, 10.735], [9.383, 6.96, 2.343], [6.842, 5.002, 7.055], [2.524, 5.386, 9.842], [0.659, 3.56, 10.346], [9.797, 4.302, 11.081], [9.947, 8.687, 8.325], [10.203, 1.745, 10.457], [7.616, 5.212, 0.472], [3.12, 3.079, 11.075], [0.05, 1.323, 5.612], [8.188, 0.558, 0.137], [5.016, 8.927, 11.073], [9.76, 10.64, 10.189], [3.277, 6.316, 3.053], [2.969, 7.649, 7.457], [9.277, 5.259, 4.254], [0.117, 8.356, 1.901], [3.129, 0.611, 8.356], [6.343, 1.273, 5.421], [7.466, 8.878, 10.192], [5.408, 3.613, 8.343], [7.021, 5.816, 2.886], [7.828, 7.53, 4.544], [0.53, 8.303, 6.78], [2.599, 3.097, 8.527], [2.747, 7.869, 10.236], [11.394, 10.73, 7.294], [7.599, 4.85, 9.615], [6.642, 10.136, 5.111], [9.863, 1.238, 7.509], [5.688, 0.55, 0.559], [5.349, 7.826, 6.498], [5.476, 2.553, 3.211], [9.54, 3.62, 6.269], [4.707, 11.48, 3.908], [4.922, 8.209, 3.8], [0.318, 1.178, 3.057], [3.991, 9.822, 8.846], [9.867, 0.009, 4.312], [9.978, 9.296, 5.655], [6.598, 7.531, 0.914], [9.144, 6.814, 10.347], [7.527, 3.416, 4.575], [10.338, 3.598, 8.639], [9.602, 8.781, 0.391], [10.648, 0.262, 0.902], [0.37, 9.907, 3.948], [2.767, 1.987, 6.273], [7.102, 0.414, 2.469], [4.899, 7.329, 8.889]], "P": [[7.048, 0.018, 1.006], [1.988, 6.587, 10.747], [2.372, 1.817, 7.662], [4.404, 7.12, 7.439]], "Si": [[10.656, 3.277, 10.19], [6.115, 2.703, 4.681], [3.448, 5.456, 1.693], [0.49, 0.639, 1.558], [5.311, 4.412, 6.907], [9.082, 3.738, 4.74], [2.658, 2.607, 0.989], [10.816, 1.321, 4.218], [8.413, 6.393, 3.506], [7.018, 4.037, 8.414], [3.34, 7.835, 3.606], [10.059, 8.354, 1.843], [2.192, 3.767, 9.953], [11.322, 0.726, 7.074], [8.614, 5.378, 10.78], [6.528, 5.972, 1.354], [1.094, 9.496, 2.521], [6.58, 8.813, 11.528], [4.152, 8.547, 9.8], [2.05, 8.559, 6.405], [3.631, 10.815, 7.619], [10.319, 10.034, 4.251], [5.616, 11.418, 5.257], [10.779, 9.232, 7.082], [9.746, 0.335, 11.134], [9.411, 2.777, 7.62]], "Ti": [[9.307, 8.697, 10.13], [6.311, 8.399, 4.933], [5.095, 0.972, 2.449]]}}, "run_times": ["melt and quench on the learned potential PET-MAD-S 1.6 (with VASP's single points, to correct its pressure), 6 runs (100 to 101 atoms): 6,220 to 9,003 s each on 4 vCPUs (AMD EPYC).", "r²SCAN+rVV10 relaxation in VASP, 6 runs (100 to 101 atoms): 393 to 1,354 s each on 16 vCPUs (AMD EPYC, Intel Xeon).", "r²SCAN response to a field in VASP, 4 runs (100 to 101 atoms): 845 to 2,644 s each on 16 vCPUs (AMD EPYC, Intel Xeon).", "r²SCAN response to a field in VASP (again, by damped steps, as the Born charges had missed their sum rule), 3 runs (100 to 101 atoms): 1,077 to 2,453 s each on 16 vCPUs (AMD EPYC, Intel Xeon).", "r²SCAN+rVV10 force constants in VASP, 4 runs (100 to 101 atoms): 488 to 1,063 s each on 16 vCPUs (AMD EPYC, Intel Xeon).", "r²SCAN+rVV10 elastic constants in VASP, 6 runs (100 to 101 atoms): 833 to 1,657 s each on 16 vCPUs (AMD EPYC, Intel Xeon).", "HSE06 levels in VASP, 4 runs (100 to 101 atoms): 144 to 193 s each on 16 vCPUs (AMD EPYC, Intel Xeon).", "r²SCAN optical spectrum in VASP, 4 runs (100 to 101 atoms): 441 to 672 s each on 16 vCPUs (AMD EPYC, Intel Xeon)."]}